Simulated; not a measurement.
{"formula": "BiPdTe", "space_group": "P2_13", "property": "band gap", "method": {"name": "HSE06, without phonons or spin–orbit coupling, but for the values that name the coupling", "program": "dft", "known_error": "In our tests HSE06 closed several narrow gaps, of up to 0.3 eV, and an optical one of 0.75 eV. A zero can also be false where the real crystal has a lower symmetry."}, "notes": ["The calculation keeps the crystal's symmetry, so it could miss a gap that needs orbitals or charges to order, or atoms to pair."], "values": {"band_gap_eV": 0.0, "band_gap_with_spin_orbit_eV": 0.0}, "measured": ["Measured: band gap 0 eV (cobaltite type, a metal, no gap)."], "structure": {"cell": {"a": 6.688}, "sites": [["Bi", "4a", 0.3688, 0.3688, 0.3688], ["Pd", "4a", 0.0038, 0.0038, 0.0038], ["Te", "4a", 0.626, 0.626, 0.626]], "relaxed_in": "r²SCAN+rVV10", "starting_structure": "a calculated one from the Materials Project"}, "ground_state": {"method": "r²SCAN+rVV10", "program": "dft", "energy_above_hull_meV_per_atom": 0, "band_gap_eV": 0.0, "band_gap_with_spin_orbit_eV": 0.0, "magnetic_order": "none"}, "notes_on_the_results": {"notes": ["When HSE06 is made self-consistent with spin–orbit coupling, there is still no gap."]}, "run_times": {"this_property": ["HSE06 single point with band energies (12 atoms, 54 k-points, bands at 3 k-points): 2.0 min on 16 vCPUs (AMD EPYC).", "HSE06 single point (12 atoms, 54 k-points): 56 s on 16 vCPUs (AMD EPYC).", "r²SCAN+SOC single point with band energies (12 atoms, 5×5×5 k-mesh, with a search for the band edges over many further k-points): 18 s on 16 vCPUs (AMD EPYC).", "HSE06+SOC single point with band energies (12 atoms, 54 k-points, bands at 2 k-points): 9.9 min on 16 vCPUs (AMD EPYC).", "r²SCAN single point, 2 runs (12 atoms): 7 s (32 k-points) and 37 s (432 k-points) on 4 vCPUs (AMD EPYC).", "r²SCAN single point with band energies (12 atoms, 250 k-points, bands at 58 k-points): 17 s on 16 vCPUs (AMD EPYC).", "Together these used 3.6 vCPU-hours."]}}